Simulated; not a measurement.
{"formula": "TlCdFe2Br8", "space_group": "P1", "property": "refractive index and optical absorption", "method": {"name": "r²SCAN+U+rVV10 by independent particles, moved to HSE06's gap, without excitons, local fields, phonons or spin–orbit coupling", "program": "dft", "known_error": "We have no test on magnets, and in our tests on 54 other crystals with direct gaps over 1.2 eV, it missed the refractive index measured below the gap by 3% on average."}, "notes": ["In a magnet one shift for all transitions is crude, and those within an ion's own shell, which colour many such crystals, are missing. If p, d or f levels of Tl form a band edge, spin–orbit coupling mixes them, which can brighten a weak or forbidden transition, though not one that parity forbids, and can shrink the spread between polarisations.", "The onsets share the error of HSE06's gap. In our tests on 44 magnetic insulators of 3d metals, HSE06 missed the measured gap, mostly an edge of absorption, by 0.7 eV on average, and was usually too wide.", "The remaining notes are on the crystal's structure and ground state.", "In our tests on five chlorides and bromides, the gap in r²SCAN with a U was up to 1.5 eV too narrow.", "r²SCAN+U+rVV10 can choose the wrong magnetic order, or give one to a crystal that really has none.", "With a U, an order of the d orbitals can distort a crystal far more than it really does."], "caution": "Some of these results are doubtful; see the notes after them.", "values": {"refractive_index_at_long_wavelengths": 2.02, "electronic_permittivity": 4.07, "refractive_index_at_589_nm": 2.15, "refractive_index_at_589_nm_by_polarisation": {"at 49° from b": 2.11, "at 53° from b": 2.15, "at 42° from c": 2.2}, "birefringence_at_long_wavelengths": 0.069, "birefringence_at_589_nm": 0.085, "abbe_number": null, "onset_of_direct_absorption_at_1_per_μm_eV": 1.91, "onset_above_band_gap_eV": 0.16, "onset_of_direct_absorption_at_10_per_μm_eV": 2.99, "direct_absorption_at_589_nm_per_μm": 0, "efficiency_of_an_ideal_solar_cell_0.5_μm_thick_by_direct_absorption_percent": 17.2}, "structure": {"cell": {"a": 6.546, "b": 6.562, "c": 9.54, "alpha": 83.18, "beta": 84.05, "gamma": 70.88}, "sites": [["Tl", "1a", 0, 0, 0], ["Cd", "1a", 0.0369, 0.9373, 0.4736], ["Fe", "1a", 0.3961, 0.3069, 0.2658], ["Fe", "1a", 0.63, 0.5371, 0.7061], ["Br", "1a", 0.2441, 0.668, 0.7125], ["Br", "1a", 0.2709, 0.1928, 0.5031], ["Br", "1a", 0.2849, 0.713, 0.2619], ["Br", "1a", 0.3668, 0.2144, 0.0345], ["Br", "1a", 0.7372, 0.1553, 0.6971], ["Br", "1a", 0.7431, 0.5998, 0.9148], ["Br", "1a", 0.7612, 0.6871, 0.4919], ["Br", "1a", 0.7983, 0.2333, 0.2774]], "relaxed_in": "r²SCAN+U+rVV10 (U = 2.5 eV on Fe)", "starting_structure": "a calculated one from the Alexandria database"}, "ground_state": {"method": "r²SCAN+U+rVV10", "program": "dft", "energy_above_hull_meV_per_atom": 77, "magnetic_order": "antiferromagnetic"}, "notes_on_the_results": {"notes": ["Every transition is moved up by 0.52 eV, which makes the least direct gap 1.75 eV, as in HSE06. That is also its band gap.", "The transition across r²SCAN+U+rVV10's least direct gap is forbidden or nearly so: its Kane energy 2|p|²/m is under 0.01 eV. No transition at that point up to 3.0 eV higher has a mean Kane energy of 1 eV.", "Some polarisation reaches 1 per μm at 1.82 eV, but from 2.05 to 2.27 eV none does, and only at 2.39 eV do they all. The first polarisation lies at 42° from c and the last at 30° from c, 28° apart. In between, the strongest absorption falls back to 0.00 per μm, at 2.17 eV.", "Up to 9 eV, the mean ε₂, smoothed by 0.1 eV, has peaks of 1.8 at 3.2 eV and 4.1 at 6.6 eV.", "The mean index rises by 0.0930 from 656 to 486 nm, for an Abbe number of 12.5, which doesn't count, since the crystal absorbs at or near those wavelengths.", "Sunlight (AM1.5G) offers 21.2 mA/cm² above the band gap of 1.75 eV, of which a film 500 nm thick on a mirror, with no reflection at its front, absorbs 13.1. With only the radiative loss of a perfect absorber with that gap, a film's efficiency would be 17.2%.", "A weaker band lies below the main absorption, and the onset at 1 per μm may be either's.", "The remaining notes are on the crystal's structure and ground state.", "The crystal's relaxation began in space group C2/m with 12 atoms in the primitive cell, and didn't keep that symmetry."]}, "run_times": {"this_property": ["HSE06 single point with band energies (24 atoms, 12 k-points, bands at 4 k-points, spin-polarised): 3.0 min on 32 vCPUs (Intel Xeon).", "r²SCAN+U+rVV10 single point with independent-particle optics (24 atoms, 64 k-points, 32-point k-mesh for the optics, 274 bands, k·p interpolation between the k-points, spin-polarised): 7.8 min on 16 vCPUs (Intel Xeon).", "r²SCAN+U+rVV10 single point with independent-particle optics (24 atoms, 64 k-points, 1 k-point for the optics, 59 empty bands, spin-polarised): 9.3 min on 16 vCPUs (Intel Xeon).", "Together these used 6.1 vCPU-hours."]}}